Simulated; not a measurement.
{"material": "amorphous SiO₂/largely crystalline HfO₂ with an oxide layer of 75% Y and 25% B", "family": "dipole layers between amorphous silica and largely crystalline hafnia", "design": {"dopant": "Y", "codopant": "B", "share": 25}, "added_cations_1e14_per_cm2": {"B": 1.81, "Y": 5.44}, "method": "Learned potentials made this structure. NEP89 quenched the two films, and PET-MAD relaxed them, and then, with every mass set to 25 u, melted the middle of the stack at 5000 K, held it at 3200 K for 4.5 ps, cooled it to 1400 K in 9 ps and then to 100 K, and relaxed it. r²SCAN at 500 eV (PAW, Γ point, dipole correction) then relaxed it for up to 12 steps, towards 0.12 eV/Å. Atoms tagged 0 stayed where the potentials put them, and those tagged 2 moved as one body. The undoped stacks' and crystalline oxides' values were calculated beforehand in the DFT code, with the same PAW files. A threshold shift is the vacuum step of a blank, which is the same stack with a layer of HfO₂, less this stack's.", "check_against_measurements": "This method missed its check: for six elements, differences between mean shifts were 0.32 V off, where 0.25 was allowed and predicting no change gives 0.44. That supports a large change's direction, and not its size. The other quantities are unchecked. No measured shift was compared for B. Measured with Y alone, in other stacks: −0.14 V for 0.1 nm of its oxide, and −0.22 V for 0.7 nm (Zheng et al., IEEE Transactions on Electron Devices, 2022).", "limits": "There is no silicon channel, gate metal or fixed charge, and the layer was put at the interface by hand. The potentials have no explicit long-range electrostatics. PET-MAD's energies favour large dipoles more than r²SCAN's do, so it probably exaggerates differences between layers. The slab's free faces can set its gap. The melt's height is fixed by an assumed volume for each oxide, which the added thickness mostly repeats.", "note": "This is one small glass. Its step scatters from glass to glass by 0.6 to 1.2 V, depending on the layer, so only the mean of many is a prediction. A state's shares are as the DFT code divides it among the atoms, and another division would give other shares.", "zero_of_the_shifts": "The blank only adds HfO₂ to HfO₂, which should shift nothing, yet its vacuum step lies 0.26 ± 0.05 V from that of the stack with no layer, for an unknown cause. So the zero of these shifts is unsure by about that much, and those from the blank were mostly more negative than the measured ones.", "threshold_shift_of_all_cells_V": {"mean": -0.289, "standard_error": 0.069, "cells": 127, "mean_from_the_stack_with_no_layer": -0.021}, "r2SCAN": {"vacuum_step_hafnia_less_silica_eV": -1.046, "slab_gap_eV": 4.211, "highest_filled_state_shares": {"O": 0.95, "Si": 0.0, "Hf": 0.04, "Y": 0.0, "B": 0.0}, "lowest_empty_state_shares": {"O": 0.41, "Si": 0.0, "Hf": 0.59, "Y": 0.0, "B": 0.0}, "threshold_shift_V": -0.953, "largest_force_left_eV_per_angstrom": 0.13, "dopants": {"B": {"effective_coordination_number": 2.97, "oxygen_bond_angstrom": 1.377, "share_of_its_oxygens_on_Si": 0.0, "share_of_its_oxygens_on_Hf": 1.0}, "Y": {"effective_coordination_number": 5.23, "oxygen_bond_angstrom": 2.274, "share_of_its_oxygens_on_Si": 0.46, "share_of_its_oxygens_on_Hf": 0.64}}, "Si_O_Si_bridges": 41, "oxygens_on_one_Si": 14, "O_O_bonds": 0}, "HSE06_on_that_structure": {"vacuum_step_hafnia_less_silica_eV": -1.192, "slab_gap_eV": 5.207}, "structure_from_the_learned_potentials": {"cell_angstrom": [10.5, 10.5, 29.0], "elements": "O O O O Si O O Si O O O Si O O Si O O Si O O O O O O O O O O Si O Si O Si O O Si O Si O O O O Si O Si O O Si O O Si Si Si O O Si O O O O O Si Si O Si Si O Si Si Si O O O O O O O O O O O Hf Hf O Hf Hf O O O O O O O O O O O O O Hf O Hf O Hf O O O Hf O O O O Hf O O O O O Hf O Hf O Hf Hf Hf Hf Hf Hf Hf Hf O O O Hf Hf O O Hf O O O Hf O Hf O Y O O O O Y O B O Y Y Y O B O O O O Y", "tags": "10111101010011110011001101001001100010001001010101010111000000010100100111211111222121211122212122222212121112221111221211211111212212222222111211111111111111111111", "positions_angstrom": [[1.176, 1.811, 10.069], [8.316, 8.392, 5.511], [4.263, 4.926, 9.537], [2.336, 0.975, 12.311], [1.832, 2.295, 11.472], [10.013, 5.294, 12.236], [6.318, 6.711, 5.332], [4.384, 3.596, 10.479], [1.421, 1.264, 5.586], [6.404, 0.499, 10.397], [6.534, 1.057, 6.011], [5.37, 5.598, 6.024], [3.922, 9.958, 10.237], [4.045, 9.491, 13.122], [7.409, 9.922, 11.113], [2.95, 3.403, 11.243], [9.181, 1.003, 5.653], [1.27, 0.757, 8.883], [6.407, 8.877, 11.829], [8.218, 1.852, 15.198], [0.269, 9.429, 5.787], [5.67, 9.144, 5.819], [9.526, 7.901, 12.248], [3.262, 7.488, 9.227], [2.613, 5.385, 7.627], [7.506, 6.065, 12.246], [7.86, 4.992, 8.189], [8.038, 2.604, 7.369], [5.608, 8.83, 13.211], [3.978, 0.631, 5.787], [2.709, 4.539, 6.243], [9.1, 6.269, 10.056], [2.708, 8.813, 10.14], [3.137, 3.019, 6.54], [5.168, 0.045, 8.085], [8.206, 8.943, 8.411], [1.437, 9.735, 9.536], [0.126, 0.5, 6.17], [1.202, 4.577, 5.651], [2.591, 0.856, 7.956], [4.909, 1.493, 13.039], [9.595, 8.329, 7.833], [6.825, 8.054, 6.094], [3.459, 5.32, 13.496], [2.78, 1.459, 6.456], [4.59, 2.149, 9.716], [8.992, 4.563, 5.849], [8.995, 6.496, 11.703], [10.44, 6.802, 5.859], [5.514, 3.951, 11.578], [10.389, 5.257, 6.332], [3.63, 0.607, 13.3], [3.793, 6.082, 8.468], [8.361, 0.199, 12.155], [9.456, 3.723, 10.126], [7.774, 1.079, 16.548], [3.939, 5.173, 5.355], [8.042, 10.459, 7.846], [7.034, 8.044, 7.723], [0.086, 0.824, 7.782], [4.993, 6.322, 7.425], [9.786, 8.22, 6.217], [7.77, 4.099, 6.839], [8.21, 9.063, 10.0], [9.235, 4.966, 9.058], [4.972, 0.547, 9.608], [6.305, 4.276, 6.181], [5.329, 0.082, 6.462], [9.726, 3.777, 11.743], [7.97, 1.132, 6.734], [10.423, 5.112, 7.966], [2.155, 8.347, 11.594], [3.848, 2.524, 17.505], [4.2, 3.766, 20.106], [5.756, 7.064, 23.613], [0.179, 0.826, 14.344], [3.125, 0.653, 14.853], [9.392, 3.076, 19.905], [9.583, 0.325, 19.894], [7.805, 8.029, 19.321], [8.519, 1.812, 21.851], [1.799, 8.809, 23.24], [4.385, 0.06, 22.14], [5.228, 8.526, 17.752], [9.632, 3.562, 22.14], [5.788, 5.091, 19.492], [5.797, 5.307, 21.657], [2.163, 5.479, 17.542], [2.511, 7.88, 18.839], [5.185, 7.272, 13.423], [8.198, 7.058, 23.666], [2.946, 0.06, 23.664], [3.27, 5.311, 21.852], [3.597, 7.762, 15.779], [0.505, 7.062, 23.612], [1.311, 3.694, 18.663], [5.756, 3.56, 23.615], [0.548, 8.808, 21.655], [2.946, 3.56, 23.668], [1.798, 5.31, 23.24], [8.197, 0.059, 23.664], [7.051, 8.809, 23.241], [6.205, 2.878, 18.995], [1.799, 1.808, 23.24], [0.195, 5.795, 18.964], [0.547, 5.311, 21.653], [0.881, 2.049, 16.672], [2.218, 9.782, 18.899], [8.054, 10.005, 16.667], [3.269, 1.811, 21.851], [8.521, 8.809, 21.851], [8.518, 5.311, 21.85], [9.182, 5.853, 17.691], [1.257, 8.94, 14.436], [2.958, 10.219, 17.194], [4.955, 6.952, 19.9], [8.197, 3.562, 23.667], [5.797, 1.802, 21.658], [3.771, 7.023, 17.591], [0.546, 1.801, 21.656], [5.85, 5.306, 13.008], [2.071, 1.328, 19.38], [7.049, 1.808, 23.242], [6.026, 8.791, 19.563], [4.053, 1.953, 19.371], [2.283, 3.522, 16.761], [0.172, 1.878, 18.843], [1.328, 0.012, 15.731], [4.384, 3.561, 22.144], [8.956, 9.338, 18.302], [2.946, 7.06, 23.665], [5.797, 8.808, 21.657], [4.276, 10.435, 19.902], [9.635, 0.061, 22.138], [7.049, 5.31, 23.242], [3.269, 8.81, 21.85], [0.506, 3.562, 23.609], [4.384, 7.062, 22.141], [5.757, 0.061, 23.613], [0.505, 0.06, 23.612], [6.151, 1.322, 16.555], [7.734, 1.828, 19.735], [3.852, 4.045, 15.464], [9.635, 7.061, 22.138], [8.656, 3.129, 12.75], [5.723, 3.572, 16.503], [9.626, 4.574, 16.289], [0.568, 2.946, 12.238], [8.62, 1.76, 17.813], [6.374, 4.08, 14.422], [7.043, 1.791, 13.307], [9.463, 7.734, 17.271], [3.008, 4.485, 14.458], [4.911, 5.316, 17.695], [2.86, 7.542, 13.676], [4.898, 9.928, 16.124], [0.109, 9.661, 12.692], [1.705, 4.071, 14.756], [1.214, 5.071, 18.51], [7.485, 5.243, 18.522], [0.448, 10.157, 17.814], [6.252, 9.689, 14.388], [7.042, 0.027, 19.271], [10.099, 3.017, 14.755]]}, "structure_after_r2SCAN": {"cell_angstrom": [10.5, 10.5, 29.0], "elements": "O O O O Si O O Si O O O Si O O Si O O Si O O O O O O O O O O Si O Si O Si O O Si O Si O O O O Si O Si O O Si O O Si Si Si O O Si O O O O O Si Si O Si Si O Si Si Si O O O O O O O O O O O Hf Hf O Hf Hf O O O O O O O O O O O O O Hf O Hf O Hf O O O Hf O O O O Hf O O O O O Hf O Hf O Hf Hf Hf Hf Hf Hf Hf Hf O O O Hf Hf O O Hf O O O Hf O Hf O Y O O O O Y O B O Y Y Y O B O O O O Y", "tags": "10111101010011110011001101001001100010001001010101010111000000010100100111211111222121211122212122222212121112221111221211211111212212222222111211111111111111111111", "positions_angstrom": [[1.153, 1.804, 10.061], [8.316, 8.392, 5.511], [4.298, 4.928, 9.537], [2.369, 0.939, 12.234], [1.873, 2.268, 11.436], [10.059, 5.357, 12.168], [6.318, 6.711, 5.332], [4.412, 3.524, 10.365], [1.421, 1.264, 5.586], [6.345, 0.506, 10.429], [6.534, 1.057, 6.011], [5.37, 5.598, 6.024], [3.878, 9.933, 10.209], [3.939, 9.327, 13.026], [7.347, 9.885, 11.113], [3.001, 3.347, 11.146], [9.181, 1.003, 5.653], [1.27, 0.757, 8.883], [6.333, 8.83, 11.768], [8.088, 1.734, 14.876], [0.269, 9.429, 5.787], [5.67, 9.144, 5.819], [9.353, 7.887, 12.207], [3.258, 7.485, 9.184], [2.613, 5.385, 7.627], [7.45, 5.951, 12.149], [7.86, 4.992, 8.189], [8.038, 2.604, 7.369], [5.432, 8.558, 13.057], [3.978, 0.631, 5.787], [2.709, 4.539, 6.243], [9.061, 6.274, 10.02], [2.662, 8.788, 10.09], [3.137, 3.019, 6.54], [5.168, 0.045, 8.085], [8.206, 8.943, 8.411], [1.41, 9.73, 9.495], [0.126, 0.5, 6.17], [1.202, 4.577, 5.651], [2.591, 0.856, 7.956], [4.949, 1.248, 13.038], [9.595, 8.329, 7.833], [6.825, 8.054, 6.094], [3.49, 4.986, 13.325], [2.78, 1.459, 6.456], [4.564, 2.112, 9.569], [8.992, 4.563, 5.849], [8.92, 6.467, 11.66], [10.44, 6.802, 5.859], [5.62, 3.707, 11.435], [10.389, 5.257, 6.332], [3.606, 0.444, 13.233], [3.793, 6.082, 8.468], [8.307, 0.193, 12.106], [9.528, 3.729, 10.092], [7.791, 0.768, 16.136], [3.939, 5.173, 5.355], [8.042, 10.459, 7.846], [7.034, 8.044, 7.723], [0.086, 0.824, 7.782], [4.993, 6.322, 7.425], [9.786, 8.22, 6.217], [7.77, 4.099, 6.839], [8.17, 9.063, 9.99], [9.235, 4.966, 9.058], [4.938, 0.514, 9.594], [6.305, 4.276, 6.181], [5.329, 0.082, 6.462], [9.833, 3.828, 11.695], [7.97, 1.132, 6.734], [10.423, 5.112, 7.966], [2.041, 8.264, 11.478], [3.829, 1.963, 17.193], [4.074, 3.26, 19.71], [5.669, 6.549, 23.196], [0.124, 0.649, 14.16], [3.051, 0.459, 14.755], [9.265, 2.625, 19.562], [9.474, -0.151, 19.532], [7.746, 7.419, 18.724], [8.432, 1.297, 21.433], [1.712, 8.294, 22.822], [4.298, -0.454, 21.723], [5.088, 8.036, 17.388], [9.546, 3.047, 21.722], [5.582, 4.566, 19.072], [5.71, 4.792, 21.24], [1.839, 5.168, 17.302], [2.336, 7.429, 18.642], [4.896, 7.037, 12.929], [8.111, 6.543, 23.248], [2.859, -0.455, 23.246], [3.183, 4.796, 21.434], [3.323, 7.13, 15.507], [0.418, 6.547, 23.194], [1.198, 3.342, 18.484], [5.669, 3.045, 23.197], [0.462, 8.293, 21.237], [2.86, 3.045, 23.25], [1.711, 4.795, 22.822], [8.111, -0.456, 23.246], [6.964, 8.294, 22.823], [6.172, 2.434, 18.712], [1.712, 1.293, 22.822], [-0.196, 5.329, 18.653], [0.46, 4.796, 21.236], [0.906, 1.807, 16.471], [2.1, 9.326, 18.652], [8.221, 9.724, 16.128], [3.182, 1.296, 21.433], [8.434, 8.294, 21.433], [8.431, 4.796, 21.432], [8.874, 5.624, 17.324], [1.188, 8.749, 14.236], [2.825, 9.633, 16.918], [4.862, 6.453, 19.488], [8.11, 3.046, 23.25], [5.71, 1.287, 21.24], [3.536, 6.571, 17.342], [0.459, 1.286, 21.238], [5.753, 5.17, 12.821], [2.037, 0.888, 19.038], [6.962, 1.293, 22.824], [5.993, 8.239, 19.127], [4.026, 1.425, 19.026], [2.372, 3.252, 16.606], [0.153, 1.507, 18.537], [1.255, -0.238, 15.545], [4.297, 3.046, 21.726], [8.9, 8.968, 17.828], [2.86, 6.545, 23.247], [5.71, 8.293, 21.24], [4.205, 9.896, 19.506], [9.548, -0.454, 21.721], [6.963, 4.795, 22.824], [3.182, 8.295, 21.433], [0.419, 3.047, 23.192], [4.298, 6.547, 21.723], [5.67, -0.454, 23.196], [0.419, -0.455, 23.194], [6.176, 0.948, 16.303], [7.686, 1.307, 19.351], [3.885, 3.474, 15.138], [9.548, 6.546, 21.721], [8.757, 3.151, 12.648], [5.807, 3.231, 16.218], [9.446, 4.351, 16.002], [0.67, 3.011, 12.207], [8.613, 1.364, 17.46], [6.365, 3.955, 14.182], [6.981, 1.962, 12.909], [9.499, 7.414, 16.814], [3.041, 4.133, 14.275], [4.419, 4.682, 17.42], [2.651, 7.207, 13.476], [4.824, 9.701, 15.974], [0.032, 9.578, 12.561], [1.714, 3.892, 14.668], [0.912, 4.682, 18.244], [7.03, 4.759, 17.694], [0.364, 9.841, 17.512], [6.077, 8.944, 14.44], [7.007, -0.528, 18.761], [10.097, 2.826, 14.604]]}, "run_times": ["melt and quench of 2 cells with the learned potential PET-MAD, 64 runs (164 atoms): 1,966 to 5,581 s each on 4 vCPUs (AMD EPYC, Intel Xeon).", "r²SCAN relaxation, 127 runs (164 atoms): 121 to 955 s each on 16 vCPUs (AMD EPYC, Intel Xeon).", "HSE06 single point, 4 runs (164 atoms): 541 to 671 s each on 16 vCPUs (AMD EPYC)."]}